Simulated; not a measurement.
{"formula": "KPb2IrO6", "space_group": "Pnnm", "property": "Bader charges", "method": {"name": "r²SCAN, with Bader's analysis of the density", "program": "our DFT code", "known_error": "In our tests on over 100 crystals, our DFT code's and VASP's mean charges of an element differed by 0.01 e in the median, and by about 0.3 e at most, in perchlorates, where our DFT code's match a calculation with all the electrons."}, "notes": ["A Bader charge is not an oxidation state: in a salt it's usually smaller, and in an alloy it also counts how the atoms share the space.", "Our own script averages the atoms' charges, and gives any maximum of the density on a bond between two like atoms of a non-metal or metalloid to those atoms.", "Electrons between the atoms, as in an electride, count as an atom's unless the density has a maximum there.", "The values leave out spin–orbit coupling.", "The remaining notes are on the crystal's structure and ground state.", "Without a U, r²SCAN can turn an insulating oxide or halide with moments into a metal.", "The magnetic orders were compared without spin–orbit coupling, which is strong on Ir, and can change which is lowest.", "r²SCAN can give a metal moments that are too large, or that the real one lacks, and can choose the wrong order."], "caution": "The crystal's structure or ground state is in some doubt; see the notes after the results.", "structure": {"cell": {"a": 5.674, "b": 6.342, "c": 8.321}, "sites": [["K", "2a", 0, 0, 0], ["Pb", "4f", 0, 0.5, 0.2182], ["Ir", "2b", 0, 0, 0.5], ["O", "4g", 0.2018, 0.3488, 0], ["O", "8h", 0.1402, 0.1752, 0.3356]], "relaxed_in": "r²SCAN", "starting_structure": "a calculated one from the Alexandria database"}, "values": {"mean_charges_e": {"K": 0.85, "Pb": 1.62, "Ir": 2.17, "O": -1.04}, "mean_basin_volumes_Å3": {"K": 18.5, "Pb": 19.9, "Ir": 11.0, "O": 13.4}}, "ground_state": {"method": "r²SCAN", "program": "our DFT code", "energy_above_hull_meV_per_atom": 31, "magnetic_order": "antiferromagnetic"}, "notes_on_the_results": {"notes": ["The remaining notes are on the crystal's structure and ground state.", "The crystal's relaxation began in space group P2_1/c with 20 atoms in the primitive cell, and ended within 0.03 Å of the higher symmetry of space group Pnnm.", "In its magnetic order, a distortion shifts atoms by up to 0.02 Å, which is averaged out in the structure that is given."]}, "run_times": {"this_property": ["Our DFT code, r²SCAN single point with Bader charges (40 atoms, 150 k-points, spin-polarised): 82 s on 16 vCPUs (AMD EPYC)."]}}